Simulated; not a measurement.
{"formula": "Mg2Ge3O8", "space_group": "C2/m", "property": "electronic permittivity and Born charges", "method": {"name": "HSE06 perturbation theory, with the ions held, on the structure from r²SCAN", "program": "dft", "known_error": "In our tests of HSE06 on 19 crystals without moments, the electronic permittivity was typically 2% from the measured one, and at worst 35% too low."}, "notes": ["The indices and the reflectance, at normal incidence, hold well below the gap and above the vibrations, and the polarisability is by Clausius and Mossotti's relation. A single permittivity is a mean over directions, and the single index and the reflectance follow from the mean electronic permittivity. The principal indices are listed lowest first, and the birefringence is their spread.", "Tensors have x along a and y in the plane of a and b, and a Born tensor is that of the atom at its site's listed position, with a row for each direction of the field. An element's sites are numbered in the structure's order.", "The structure's stability wasn't tested in HSE06.", "The remaining notes are on the crystal's structure and ground state.", "The gap in r²SCAN is typically 20 to 30% too narrow, by our tests."], "structure": {"cell": {"a": 9.912, "b": 5.691, "c": 4.882, "beta": 102.67}, "sites": [["Mg", "4i", 0.2874, 0, 0.8953], ["Ge", "2a", 0, 0, 0], ["Ge", "4h", 0, 0.2603, 0.5], ["O", "4i", 0.0999, 0, 0.3728], ["O", "4i", 0.3946, 0, 0.5992], ["O", "8j", 0.1135, 0.2262, 0.8697]], "relaxed_in": "r²SCAN", "starting_structure": "a calculated one from the Alexandria database"}, "values": {"electronic_permittivity": 3.19, "refractive_index": 1.79, "principal_refractive_indices": [1.694, 1.831, 1.833], "birefringence": 0.139, "reflectance_below_the_gap": 0.08, "electronic_polarisability_Å3_per_formula_unit": 13.5, "electronic_permittivity_tensor": [[2.89, 0, -0.1], [0, 3.35, 0], [-0.1, 0, 3.34]], "born_charges_e": [{"site": "Mg", "mean": 2.21, "tensor": [[2.56, 0, 0.13], [0, 2.03, 0], [0.2, 0, 2.03]]}, {"site": "Ge1", "mean": 3.62, "tensor": [[2.92, 0, -0.84], [0, 3.62, 0], [-0.82, 0, 4.32]]}, {"site": "Ge2", "mean": 3.66, "tensor": [[2.49, 0, -0.02], [0, 4.49, 0], [-0.08, 0, 4.0]]}, {"site": "O1", "mean": -1.96, "tensor": [[-1.42, 0, 0.13], [0, -2.14, 0], [0.25, 0, -2.31]]}, {"site": "O2", "mean": -1.86, "tensor": [[-1.67, 0, 0.36], [0, -2.35, 0], [0.31, 0, -1.55]]}, {"site": "O3", "mean": -1.93, "tensor": [[-1.71, -0.23, -0.09], [-0.27, -1.93, 0.16], [-0.14, 0.11, -2.16]]}]}, "ground_state": {"method": "r²SCAN", "program": "dft", "energy_above_hull_meV_per_atom": 37, "magnetic_order": "none"}, "run_times": {"this_property": ["HSE06 single point (13 atoms, 24 k-points): 10 s on 16 vCPUs (AMD EPYC).", "HSE06 DFPT permittivity and Born charges with their ground state, 2 runs (13 atoms): 3.2 min (64 k-points) and 4.3 min (24 k-points) on 16 vCPUs (AMD EPYC).", "Together these used 2.1 vCPU-hours."]}}